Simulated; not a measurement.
{"series": "Zr(cyclo[CCHCHCHCH])(N(CH3)2)3*, on the clean faces of conductors", "what_changes": "the face", "about": "These values are gathered from the members' own records, and the series may have further members that aren't given here. A pair of members is compared in the methods that have both. The methods disagree on it if two put it in opposite orders, each by more than any stated margin, and it's otherwise too close to tell if one is within that margin. Signs are counted likewise. A percentage is null where the mean size is within the margin. Agreement between methods doesn't show that they're right.", "quantities": [{"quantity": "the energy of Zr(solid) + 11 CH4(g) + 3 NH3(g) → Zr(cyclo[CCHCHCHCH])(N(CH3)2)3* + 15.5 H2(g), in eV", "methods_and_checks": ["Plane-wave PAW DFT. rev-vdW-DF2 made the structures and vibrations, from starts that learned potentials proposed, and r²SCAN+rVV10, optB88-vdW and RPBE are single points on those structures. optB88-vdW is close kin to rev-vdW-DF2, so their agreement shows little, and RPBE has no dispersion, so it binds large fragments too weakly. A star marks what is adsorbed. Each fragment is alone in its cell on a clean face, where a film that grows is crowded and rough. Energies are electronic, with no zero-point energy unless they say so. Against 9 binding energies of H, O and small molecules on Ru, Rh and Ir, derived from measurements, the mean absolute error was 0.33 eV (29% of the mean size) in rev-vdW-DF2, 0.49 (43%) in r²SCAN+rVV10, 0.33 (29%) in optB88-vdW and 0.29 (25%) in RPBE. In rev-vdW-DF2, all of them were too strong. RPBE's error is mostly that of NH₃ and two alkanes, which it binds too weakly or not at all. In rev-vdW-DF2, 7 differences between them of over 0.2 eV (0.61 on average) were 25% off, and 100% had the right sign. So rev-vdW-DF2 missed our pass mark (0.2 eV and 25%, with differences under 50% off and 85% right in sign). Trends between faces are barely tested. No measured case had a halogen, a precursor or a large ligand, or was on Mo or a compound. In all 26 whole reactions that were checked against tabulated enthalpies (of metal halides, carbonyls and RuO₄), all four methods put the way from the gaseous precursor to the film too far uphill, by a mean 1.6 to 1.9 eV a molecule (47% to 57% of the mean size). Their spread doesn't show this error, and how it's shared among the steps is unknown."], "members": [{"member": "D0₂₃-ZrAl₃(110)", "rev-vdW-DF2": 7.29, "r²SCAN+rVV10": 8.43, "optB88-vdW": 6.86, "RPBE": 11.69}, {"member": "ZrSi₂(021)", "note": "In DFT 1 of its 4 starts didn't stay whole, and the lowest of those became Zr(cyclo[CCHCHCHCH])(N(CH3)2)2* + N(CH3)2*, so this minimum may be a high and short-lived one, whose energy is no guide to how strongly the face binds it.", "rev-vdW-DF2": 7.19, "r²SCAN+rVV10": 8.27, "optB88-vdW": 6.84, "RPBE": 11.93}], "agreement": {"margin": 0.05, "all methods but RPBE": {"on_each_member's_sign": {"agree": 2, "disagree": 0}, "on_each_pair's_order": {"agree": 0, "disagree": 0, "too_close_to_tell": 1}}, "all methods": {"on_each_member's_sign": {"agree": 2, "disagree": 0}, "on_each_pair's_order": {"agree": 0, "disagree": 1}}, "r²SCAN+rVV10 against rev-vdW-DF2": {"on_each_member's_sign": {"agree": 2, "disagree": 0}, "on_each_pair's_order": {"agree": 1, "disagree": 0}, "mean_difference": 1.11, "mean_absolute_difference_as_percent_of_the_mean_size": 15.3, "mean_absolute_difference_in_changes_between_members_as_percent_of_their_mean_size": 60.0}, "optB88-vdW against rev-vdW-DF2": {"on_each_member's_sign": {"agree": 2, "disagree": 0}, "on_each_pair's_order": {"agree": 0, "disagree": 0, "too_close_to_tell": 1}, "mean_difference": -0.39, "mean_absolute_difference_as_percent_of_the_mean_size": 5.4, "mean_absolute_difference_in_changes_between_members_as_percent_of_their_mean_size": 80.0}, "RPBE against rev-vdW-DF2": {"on_each_member's_sign": {"agree": 2, "disagree": 0}, "on_each_pair's_order": {"agree": 0, "disagree": 1}, "mean_difference": 4.57, "mean_absolute_difference_as_percent_of_the_mean_size": 63.1, "mean_absolute_difference_in_changes_between_members_as_percent_of_their_mean_size": 340.0}}}]}